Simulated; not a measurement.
{"formula": "C7H7NO6Sr", "space_group": "P-1", "property": "point defect", "of": {"defect": "C vacancy", "site": ["C", "2i", 0.1825, 0.6757, 0.9114]}, "method": {"name": "r²SCAN+rVV10 supercell at one k-point, searched from several starting structures in PBEsol, corrected for its size, and set against HSE06's band edges", "program": "VASP 6.6.1, with our DFT code for the band edges and the permittivity, and pydefect 0.10.1 for the correction"}, "notes": ["The remaining notes are on the crystal's structure and ground state.", "The gap in r²SCAN+rVV10 is typically 20 to 30% too narrow, by our tests."], "caution": "Some of these results are doubtful; see the notes after them.", "values": {"host_band_gap_eV": 4.77, "stable_charges": [1, 0], "transition_levels": [{"charges": "+1/0", "above_valence_band_eV": 1.55, "below_conduction_band_eV": 3.21}], "formation_energy_with_fermi_level_at_valence_band_top_eV": {"+1": -0.4, "0": 1.16}, "formation_energy_with_fermi_level_in_mid_gap_eV": 1.16, "growth_for_these_energies": {"chemical_potentials_from_elements_at_0_K_eV": {"C": 0.0}, "in_equilibrium_with": ["the phases into which the crystal would decompose, in its place", "elemental C", "solid H₂O from the Materials Project", "solid (NH₄)₂CO₃·H₂O from OQMD"]}, "unpaired_electrons": {"+1": 1, "0": 0}, "capture_of_a_carrier": {"charge_before": 1, "captures": "electron", "zero_phonon_line_eV": 3.21, "relaxation_energy_eV": 0.92, "mean_phonon_energy_meV": 116, "huang_rhys_factor": null, "classical_barrier_to_nonradiative_capture_eV": 1.42, "emission_peak_if_radiative_eV": 2.29, "emission_width_at_300_K_eV": 0.78}}, "structure": {"cell": {"a": 7.656, "b": 7.966, "c": 8.036, "alpha": 88.43, "beta": 71.37, "gamma": 72.68}, "sites": [["Sr", "2i", 0.1929, 0.151, 0.369], ["C", "2i", 0.1304, 0.872, 0.1738], ["C", "2i", 0.1762, 0.6948, 0.0844], ["C", "2i", 0.1825, 0.6757, 0.9114], ["C", "2i", 0.2108, 0.4854, 0.6554], ["C", "2i", 0.211, 0.5436, 0.1752], ["C", "2i", 0.2239, 0.5077, 0.8353], ["C", "2i", 0.2608, 0.3639, 0.9358], ["O", "2i", 0.0275, 0.9023, 0.3335], ["O", "2i", 0.1325, 0.6229, 0.5915], ["O", "2i", 0.201, 0.9846, 0.0864], ["O", "2i", 0.2743, 0.3331, 0.5788], ["O", "2i", 0.3518, 0.8509, 0.4703], ["O", "2i", 0.4445, 0.9351, 0.7574], ["N", "2i", 0.2533, 0.3809, 0.1033], ["H", "2i", 0.1478, 0.7902, 0.8385], ["H", "2i", 0.2021, 0.5553, 0.3124], ["H", "2i", 0.2924, 0.2313, 0.8803], ["H", "2i", 0.2794, 0.7664, 0.5071], ["H", "2i", 0.3558, 0.9411, 0.8785], ["H", "2i", 0.3782, 0.9192, 0.6766], ["H", "2i", 0.4899, 0.7836, 0.4284]], "relaxed_in": "r²SCAN+rVV10", "starting_structure": "a measured one from the Crystallography Open Database"}, "ground_state": {"method": "r²SCAN+rVV10", "program": "our DFT code", "energy_above_hull_meV_per_atom": 145, "magnetic_order": "none"}, "notes_on_the_results": {"notes": ["Charges from +2 to −2 were calculated, in a supercell of 88 atoms whose images lie 9.2 Å apart. There, at one mean-value k-point, away from Γ, VASP relaxed 15 defect structures with PBEsol, and then, with r²SCAN+rVV10, the best at each charge that the defect held. A relaxation stops, often at its first step in the second functional, once it is predicted to gain under 4 meV more in the first or 8 meV in the second, and that gain is counted. One that runs out of steps may have up to 50 meV left. The size correction (after Kumagai and Oba) uses a static permittivity of 3.7 to 5.4 by axis. Of three sites it is on the one that is lowest at a charge of 0, by 0.85 and 2.54 eV in PBEsol. Its other charges were started only there, and on another site its levels may differ. Of the seven sites that C has, only three were calculated.", "Aligned by the mean electrostatic potential, HSE06's valence-band top lies 0.67 eV below r²SCAN+rVV10's, and its conduction-band bottom 0.45 eV above r²SCAN+rVV10's, whose gap is 3.65 eV with the supercell's settings. Unless it is said below, a deep level stays put while those edges move, so its depth changes by that edge's shift.", "At a charge of 0, one O atom nearby moves 1.5 Å towards the site, and then has 1 H at 0.99 Å, while one other O atom moves 1.4 Å towards the site, and 4 atoms have between them formed 1 H–O bond of 0.99 Å and 1 C–C bond of 1.45 Å. At a charge of +1, with one unpaired electron and 60% of the atoms' spin on two C, one O atom nearby moves 1.4 Å towards the site, and then has 1 H at 1.05 Å, while one other O atom moves 1.4 Å towards the site, and 4 atoms have between them formed 1 H–O bond of 1.05 Å and 1 C–C bond of 1.38 Å.", "By these energies the crystal can't form from H₂, N₂ and O₂ at 1000 K and 1 bar (−0.71 eV for H, −1.03 eV for N and −1.10 eV for O), so, of the growths that its competing phases allow, the one that needs the least of those gases is taken, whether or not it is the best. These energies put the crystal 145 meV per atom above its competing phases of other formulas, so it is taken as level with them, which narrows the chemical potentials' range or fixes them.", "At a charge of +1 the defect can capture an electron from the conduction-band bottom, which frees 3.21 eV. The atoms then move, by 3.1 amu^½ Å in mass-weighted distance, and give 0.92 eV to phonons, so the emission peaks at 2.29 eV. Of that relaxation, 0.33 eV is the correction for the cell's size, mostly for the ions' polarisation beyond it. The motion and its forces are only those within the cell. By the forces that set off that motion, the phonons' mean energy is 116 meV, and so the Huang–Rhys factor is 7.9. That makes the band 0.77 eV wide at half its height in the cold, and 0.78 eV at 300 K. The two states' parabolas cross 1.4 eV up, which is the classical barrier to capture without light. Any error in HSE06's gap passes into these energies. Stiff modes rule the phonons' mean energy, and far softer ones the atoms' motion, so that Huang–Rhys factor can't be trusted. The electron is taken from its band's edge, though by this method it first traps itself in this crystal, by perhaps 0.44 eV, which would lower the zero-phonon line by as much. In our tests in GaN, this method's emission peaks were 0.15 to 0.9 eV too low.", "With the Fermi level at the valence-band top, the formation energy is 1.07 eV at a charge of +2. By these runs that charge is never stable, and in a larger cell the defect may not keep it.", "With the Fermi level less than 0.40 eV above the valence-band top its energy is below zero, so it would form until it had pushed the Fermi level back. No growth is in equilibrium with so unstable a crystal. Its own atoms' chemical potentials are on average 0.15 eV higher than those that are used, and one element's may be many times that, which would shift the formation energies, but not the levels.", "Only the nearest neighbours are listed, so longer bonds may be left out. HSE06 often makes so wide a gap too narrow, by a few tenths of an eV or, in the widest, by over 2 eV, so levels may lie further from one edge or both than is given, and one just inside the true gap may be missed. The edges' error also passes into the formation energies of charged states, and of those with a shallow or localised carrier."], "on_the_method": {"known_error": "This sort of defect wasn't checked systematically, but donors' levels deeper than 0.1 eV were 0.4 eV from measured ones on average, and anion vacancies' 0.6 eV; formation energies were 0.5 eV off for Schottky and Frenkel pairs, nearly all in halides, and a like calculation of neutral oxygen vacancies was 0.8 eV off."}}, "run_times": {"this_property": ["Our DFT code, r²SCAN single point, 2 runs (44 atoms): 8 s (3×3×3 k-mesh) and 19 s (96 k-points) on 16 vCPUs (AMD EPYC).", "Our DFT code, r²SCAN single point with band energies, 3 runs (44 atoms, 3×3×3 k-mesh): from 11 s (bands at 15 k-points) to 22 s (bands at 124 k-points) on 16 vCPUs (AMD EPYC), summing to 50 s.", "Our DFT code, HSE06 single point with band energies (44 atoms, 12 k-points, bands at 5 k-points): 4.3 min on 16 vCPUs (Intel Xeon).", "Our DFT code, r²SCAN single point with band energies (44 atoms, 48 k-points, bands at 4 k-points): 18 s on 16 vCPUs (Intel Xeon).", "Our DFT code, r²SCAN DFPT Γ-point phonons, permittivity and Born charges with their ground state (44 atoms, 3×3×3 k-mesh, further k-points of its own for the field's response): 2.6 min on 16 vCPUs (Intel Xeon).", "pydefect, finite-size charge corrections, 15 runs: 2 to 3 s each on 4 vCPUs, summing to 35 s.", "Its runs, timed or not, include those on the perfect crystal, and any on an element, but not those behind its hull of competing phases."]}}